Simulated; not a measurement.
{"formula": "CaUV2O9", "space_group": "Pmn2_1", "property": "orbital make-up of the electronic states", "method": {"name": "r²SCAN, with Löwdin's projections of the states", "program": "our DFT code", "known_error": "In our tests on 61 crystals, our DFT code and VASP agreed within 0.05 eV on a centre and 1 point on a share nine times in ten, but another choice of orbitals often changes a share by 10 to 60% of itself, and typically moves a centre by 0.1 eV, or by 0.3 for an early metal's d and 0.7 for a metal's p."}, "notes": ["Our DFT code projects the states on free atoms' orbitals, made orthogonal by Löwdin's method, and our own script averages over energy, so counts and shares are approximate.", "A shell's centre is the mean energy of the middle 80% of its filled states, over all its element's atoms, and its marks are the means around their 10% and 90% points. Its count includes its share of the bonds, so a formally empty shell has one too.", "What a shell has below the lowest energy that is counted, as in the 2s bands of N, O and F, is left out, so its count can be short.", "Energies are from the valence-band top, and states are counted down to −12 eV. A shell may have gaps between its marks, so its centre is a mean and needn't be a level. Weight in a distant band can pull a mark far out, and the centre too.", "In reality the 5f states of U are much changed by spin–orbit coupling and by correlation, which are left out, so their figures are only a rough guide.", "The shares of the highest filled and the lowest empty state are means over any states that are degenerate with them. Those within 0.3 eV can differ, since a flatter band nearby can outweigh that state.", "The rest of the states lies in shells that aren't named, such as most elements' outer s, or in no orbital, as between the atoms. Most metals' empty p shells aren't projected on, so their neighbours' counts and shares take in part of that weight.", "The empty d shell of Ca is projected on for the shares, and not for the counts.", "The d shells of Ca and U are wide enough to take in part of the neighbours' states, so their weight in the filled states can be too high.", "The remaining notes are on the crystal's structure and ground state.", "Where empty 5f levels set the gap, that in r²SCAN can be far narrower than a hybrid functional's, and we haven't tested it against measurement.", "With spin–orbit coupling a gap in r²SCAN is usually too narrow, so it needn't be nearer the real one than the gap without."], "structure": {"cell": {"a": 7.192, "b": 6.81, "c": 8.385}, "sites": [["Ca", "2a", 0, 0.1499, 0], ["U", "2a", 0, 0.104, 0.4903], ["V", "2a", 0, 0.6425, 0.5573], ["V", "2a", 0, 0.6804, 0.9589], ["O", "2a", 0, 0.073, 0.2757], ["O", "2a", 0, 0.1246, 0.7069], ["O", "2a", 0, 0.4305, 0.4532], ["O", "2a", 0, 0.4872, 0.0745], ["O", "2a", 0, 0.5851, 0.7613], ["O", "4b", 0.1775, 0.7958, 0.5136], ["O", "4b", 0.1853, 0.8348, 0.9867]], "relaxed_in": "r²SCAN", "starting_structure": "a calculated one from the Open Quantum Materials Database"}, "values": {"filled_shells": {"U 6d": {"electrons_per_atom": 1.6, "centre_eV": -3.07, "lower_mark_eV": -3.9, "upper_mark_eV": -1.9}, "U 5f": {"electrons_per_atom": 2.6, "centre_eV": -1.71, "lower_mark_eV": -3.0, "upper_mark_eV": -0.4}, "V 3d": {"electrons_per_atom": 2.9, "centre_eV": -3.0, "lower_mark_eV": -4.1, "upper_mark_eV": -1.6}, "O 2p": {"electrons_per_atom": 4.7, "centre_eV": -2.02, "lower_mark_eV": -3.7, "upper_mark_eV": -0.4}}, "shares_within_0.3_eV_of_the_valence_band_top_percent": {"O 2p": 88, "U 5f": 7, "V 3d": 1, "Ca 3d": 1, "the rest": 4}, "shares_within_0.3_eV_of_the_conduction_band_bottom_percent": {"U 5f": 89, "V 3d": 6, "O 2p": 3, "the rest": 1}, "shares_of_the_highest_filled_state_percent": {"O 2p": 96, "V 3d": 1, "Ca 3d": 1, "the rest": 2}, "shares_of_the_lowest_empty_state_percent": {"U 5f": 92, "V 3d": 6, "O 2p": 1}}, "ground_state": {"method": "r²SCAN", "program": "our DFT code", "energy_above_hull_meV_per_atom": 0, "magnetic_order": "none"}, "run_times": {"this_property": ["Our DFT code, r²SCAN single point with density of states, 2 runs (26 atoms, 48 k-points, 448-point k-mesh for the density of states): 99 s to 2.5 min each on 16 vCPUs (Intel Xeon).", "Of these, the runs added for the analysis of the shells (methods run: r²SCAN) used 40 vCPU-minutes.", "Of these, the runs added for the analysis of the band edges (methods run: r²SCAN) used 26 vCPU-minutes.", "A calculation may also rest on runs that weren't added for it."]}}